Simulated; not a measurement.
{"formula": "Cu2FeO4", "space_group": "Imma", "property": "band gap", "method": {"name": "HSE06, without phonons or spin–orbit coupling", "program": "dft", "known_error": "In our tests on 44 magnetic insulators of 3d metals, HSE06 missed the measured gap, mostly an edge of absorption, by 0.7 eV on average, and was usually too wide."}, "notes": ["Whether the gap is direct is judged in the zone of the magnetic cell, which is twice as large as the crystal's primitive cell and folds its bands.", "HSE06 can hold up moments and open a false gap in a compound that is really a metal, as many with one d electron or a mixed valence are.", "The remaining notes are on the crystal's structure and ground state.", "r²SCAN binds monovalent Cu in oxides too weakly against divalent Cu and the metal, by about 0.1 eV for each Cu atom in our test against measurement. So it makes Cu₂O unstable against CuO and Cu, though the real one is stable.", "r²SCAN+U can choose the wrong magnetic order, or give one to a crystal that really has none."], "caution": "The crystal's structure or ground state is in some doubt; see the notes after the results.", "values": {"band_gap_eV": 1.49, "gap_type": "indirect", "least_direct_gap_eV": 1.66, "sizes_of_the_largest_moments_within_atomic_spheres_μB": {"Fe": 4.02, "Cu": 1.05, "O": 0.43}}, "structure": {"cell": {"a": 6.06, "b": 6.039, "c": 7.828}, "sites": [["Cu", "4c", 0.25, 0.25, 0.25], ["Cu", "4e", 0, 0.25, 0.6195], ["Fe", "4a", 0, 0, 0], ["O", "8h", 0, 0.0287, 0.2544], ["O", "8i", 0.2202, 0.25, -0.0018]], "relaxed_in": "r²SCAN+U (U = 2.5 eV on Fe)", "starting_structure": "a calculated one, made by putting other elements into a structure from the Materials Project or the Crystallography Open Database and relaxing it with the learned potential PET-OMat"}, "ground_state": {"method": "r²SCAN+U", "program": "dft", "energy_above_hull_meV_per_atom": 80, "band_gap_eV": 0.07, "magnetic_order": "antiferromagnetic"}, "notes_on_the_results": {"notes": ["The remaining notes are on the crystal's structure and ground state.", "Another structure of this formula, one from Alexandria in space group I4_1/amd, lies 15 meV per atom below the crystal.", "In its magnetic order, a distortion shifts atoms by up to 0.02 Å, which is averaged out in the structure that is given."]}, "run_times": {"this_property": ["HSE06 single point with band energies, 2 runs (28 atoms, 36 k-points, spin-polarised): 1.8 min (bands at 6 k-points) and 2.4 min (bands at 5 k-points) on 16 vCPUs (AMD EPYC)."]}}